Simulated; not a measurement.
{"material": "amorphous Sn₄₀Zn₂₉Al₁₈Ga₁₃ oxide", "family": "amorphous oxide semiconductors", "design": {"base": "Sn", "second": "Ga", "second_percent": 13, "third": "Al", "third_percent": 18, "fourth": "Zn", "fourth_percent": 29}, "nominal_atomic_percent": {"Al": 7.05, "Ga": 5.09, "O": 60.86, "Sn": 15.66, "Zn": 11.35}, "method": "The learned potential PET-MAD-S 1.6 cooled 6 melts of about 99 atoms (starting temperature 3200 to 4200 K) at 70 to 91 K/ps, with its pressure corrected to DFT's, to 45% of their starting temperature, and then to 300 K in a few ps. r²SCAN+rVV10 then relaxed each glass's atoms and volume at 0 K. Springs kept the hot anions from pairing. So fast a quench leaves more disorder than a real glass has, and the composition may really crystallise or unmix. VASP then calculated the cells in r²SCAN+rVV10 at one k-point, without spin. A cell counts as relaxed if no force is over 0.15 eV/Å. A learned potential proposes how the ions follow a strain or a field, and directions in which it slides are pinned. That can leave one cell's modulus a fifth too high. The moduli are Voigt's averages, an upper bound. Neighbours are counted within 1.32 times the cation's usual distance to its three nearest anions, and their means are over the cations. The mean bond length averages each kind of bond's median. The formation energy is from the elements' crystals and molecules, whose runs had their own cutoff and k-meshes, with no correction. The electrons' responses are plain r²SCAN's. ε∞ is from our DFT code, by perturbation theory on a 3×3×3 mesh, with the cells as VASP had relaxed them. The ions' part of κ is VASP's, with Born charges from a finite field at one k-point. The spectrum is VASP's, of independent electrons on a 3×3×3 mesh, with the empty bands raised by HSE06's shift. Tauc's line is fitted where α is 30,000 to 200,000 per cm, and no gap is given where it ends well below the cells' lowest transitions. The index is at 633 nm, from our DFT code's ε∞, with that spectrum's dispersion.", "check_against_measurements": {"summary": "Against measurements on dense films and bulk glasses of oxides and oxynitrides, this method's mean error, and its root-mean-square error in a change, were: density 1% low and 5% (45 cases); Young's modulus 18% low and 21% (29 cases); index 1% high and 3% (34 cases); dielectric constant κ 3% low and 37% (76 cases); Tauc gap 13% low and 23% (31 cases, and 1 with no value). Over amorphous materials of all sorts, they were 1% high and 2% for 50 bond lengths, and 1% high and 13% for 53 coordination numbers. No formation energy or thermal conductivity was compared. Those cases had ε∞ from VASP's finite field at one k-point, so the index and κ with our DFT code's ε∞ haven't been compared with measurements.", "properties": {"density": {"bar": "met", "least_change_taken_as_resolved": "12%"}, "Young's modulus": {"bar": "missed, with an error in a change of 21% (23% among films), against a bar of 11% and 64% for predicting no change", "least_change_taken_as_resolved": "26%"}, "refractive index": {"bar": "missed, with an error in a change of 4.1% among films, against a bar of 3.5% and 19% for predicting no change", "least_change_taken_as_resolved": "7%"}, "dielectric constant κ": {"bar": "missed, with an error in a change of 37% (45% among films), against a bar of 15% and 90% for predicting no change", "least_change_taken_as_resolved": "57%"}, "mean bond length": {"bar": "missed, with an error in a change of 2.7% among films, against a bar of 2% and 22% for predicting no change", "least_change_taken_as_resolved": "4%"}, "mean coordination number": {"bar": "missed, with an error in a change of 13% (15% among films), against a bar of 10% and 69% for predicting no change", "least_change_taken_as_resolved": "17%"}}}, "density_g_per_cm3": {"mean": 5.667, "standard_error": 0.049, "cells": 6}, "youngs_modulus_gpa": {"mean": 122.277, "standard_error": 5.179, "cells": 5}, "refractive_index": {"mean": 2.004, "standard_error": 0.004, "cells": 4}, "static_dielectric_constant": {"mean": 13.569, "standard_error": 0.723, "cells": 4}, "mean_coordination": {"mean": 5.039, "standard_error": 0.028, "cells": 6}, "mean_bond_length_angstrom": {"mean": 1.986, "standard_error": 0.002, "cells": 6}, "formation_energy_ev_per_atom": {"mean": -2.004, "standard_error": 0.009, "cells": 6}, "reuss_lower_bound_on_youngs_modulus_gpa": 105.782, "neighbours": {"Al": {"O": {"number": 4.619, "median_distance_angstrom": 1.815}}, "Ga": {"O": {"number": 4.567, "median_distance_angstrom": 1.885}}, "O": {"Al": {"number": 0.537, "median_distance_angstrom": 1.815}, "Ga": {"number": 0.38, "median_distance_angstrom": 1.885}, "Sn": {"number": 1.482, "median_distance_angstrom": 2.058}, "Zn": {"number": 0.839, "median_distance_angstrom": 2.014}}, "Sn": {"O": {"number": 5.753, "median_distance_angstrom": 2.058}}, "Zn": {"O": {"number": 4.522, "median_distance_angstrom": 2.014}}}, "notes_on_the_results": {"remarks": ["Cell 6 gave no elastic constants. They came out unstable, which this method's noise can cause.", "HSE06's highest filled and lowest empty levels at Γ, which may be a defect's, lie 2.57, 2.78, 2.68, 2.82 eV apart in the cells. It puts the six levels on each side of the gap 1.21 eV further apart, on average, than r²SCAN does.", "No Tauc gap is given, since the fitted line ends below the cells' lowest transitions.", "The cells' own indices are 2.000, 2.001, 2.017, 1.998, and those cells' mean density is 5.711 g/cm³."]}, "run_times": ["r²SCAN response to a field in our DFT code, 4 runs (97 to 102 atoms): 24 to 28 s each on one H100."]}